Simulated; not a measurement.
{"formula": "SrAgP", "space_group": "P6_3/mmc", "property": "band gap", "method": {"name": "HSE06, without phonons or spin–orbit coupling, but for the values that name the coupling", "program": "dft", "known_error": "In our tests on 80 compounds of Cu or Ag, HSE06 missed the measured gap by 0.35 eV on average, and was usually too narrow."}, "values": {"band_gap_eV": 0.9, "gap_type": "direct", "valence_top_at": "Γ", "conduction_bottom_at": "Γ", "least_direct_gap_eV": 0.9, "band_gap_with_spin_orbit_eV": 0.89}, "structure": {"cell": {"a": 4.407, "c": 8.318}, "sites": [["Sr", "2a", 0, 0, 0], ["Ag", "2c", "1/3", "2/3", 0.25], ["P", "2d", "1/3", "2/3", 0.75]], "relaxed_in": "r²SCAN", "starting_structure": "a measured one from the Crystallography Open Database"}, "ground_state": {"method": "r²SCAN", "program": "dft", "energy_above_hull_meV_per_atom": 0, "band_gap_eV": 0.59, "magnetic_order": "none"}, "notes_on_the_results": {"notes": ["The gap with spin–orbit coupling is HSE06's, less the 0.01 eV that the coupling takes from the gap in r²SCAN on this structure."]}, "run_times": {"this_property": ["HSE06 single point with band energies (6 atoms, 144 k-points, bands at 1 k-point): 35 s on 16 vCPUs (Intel Xeon).", "r²SCAN+SOC single point with band energies (6 atoms, 144 k-points, with a search for the band edges): 20 s on 16 vCPUs (AMD EPYC).", "Together these used 15 vCPU-minutes.", "Of these, the runs added for a study of the band edges with spin–orbit coupling used 5.3 vCPU-minutes."]}}